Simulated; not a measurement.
{"formula": "ScCr2Pd9", "space_group": "P4/mmm", "property": "Bader charges", "method": {"name": "r²SCAN, with Bader's analysis of the density", "program": "our DFT code", "known_error": "In our tests on over 100 crystals, our DFT code's and VASP's mean charges of an element differed by 0.01 e in the median, and by about 0.3 e at most, in perchlorates, where our DFT code's match a calculation with all the electrons."}, "notes": ["Sites are numbered by element in the order of the structure's list, and are given only where an element's atoms differ by 0.05 e or more.", "A Bader charge is not an oxidation state: in a salt it's usually smaller, and in an alloy it also counts how the atoms share the space.", "Our own script averages the atoms' charges, and gives any maximum of the density on a bond between two like atoms of a non-metal or metalloid to those atoms.", "Electrons between the atoms, as in an electride, count as an atom's unless the density has a maximum there.", "The remaining notes are on the crystal's structure and ground state.", "r²SCAN puts the magnetic metals Cr, Fe and Co too low in energy beside many of their compounds, so one that has been made can seem unstable, most of all where that element is among its competing phases.", "r²SCAN can give a metal moments that are too large, or that the real one lacks, and can choose the wrong order."], "structure": {"cell": {"a": 3.92, "c": 11.781}, "sites": [["Sc", "1a", 0, 0, 0], ["Cr", "2g", 0, 0, 0.3372], ["Pd", "1c", 0.5, 0.5, 0], ["Pd", "2e", 0, 0.5, 0.5], ["Pd", "2h", 0.5, 0.5, 0.335], ["Pd", "4i", 0, 0.5, 0.1705]], "relaxed_in": "r²SCAN", "starting_structure": "a calculated one from the Alexandria database"}, "values": {"mean_charges_e": {"Sc": 1.67, "Cr": 1.01, "Pd": -0.41}, "charges_of_unlike_sites_e": {"Pd1": -0.54, "Pd2": -0.35, "Pd3": -0.35, "Pd4": -0.44}, "mean_basin_volumes_Å3": {"Sc": 9.7, "Cr": 10.8, "Pd": 16.6}}, "ground_state": {"method": "r²SCAN", "program": "our DFT code", "energy_above_hull_meV_per_atom": 3, "magnetic_order": "antiferromagnetic"}, "run_times": {"this_property": ["Our DFT code, r²SCAN single point with Bader charges (24 atoms, 243 k-points, spin-polarised): 81 s on 16 vCPUs (AMD EPYC)."]}}